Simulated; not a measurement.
{"material": "Cr(110) on La₂O₃(0001) (A-type sesquioxide structure)", "family": "metal films on oxides and halides", "design": {"metal": "Cr(110)", "substrate": "La2O3(0001)"}, "interface": "Cr(110) on La₂O₃(0001) (A-type sesquioxide structure)", "metal_structure": "bcc", "model": "A clean film on a clean face, at 0 K. It is strained to a common cell with at least six of its atoms to a layer, and never to a smaller one or a multiple of that, even where the two lattices match, so it usually meets the face at many different sites. The work of adhesion is the work to part them, or twice the metal's surface energy if that is less. The contact angle follows from it by the Young–Dupré equation.", "method": "r²SCAN+rVV10 with PAW at 450 eV, in our DFT code. The learned potential PET-MAD searched for the face's reconstruction and the film's placing, and DFT relaxed the lowest that it found, with the ceramic's lower half held and the film's outer layers rigid. There is no dipole correction. Each material's crystal and surface energy, and an insulator's band edges, were calculated once beforehand, and aren't among this design's timed runs.", "check_against_measurements": {"summary": "The work of adhesion was compared with published wetting, mostly read at second hand (Harding 1970, Ogino 1973, Li 1992, Gladkikh 2015, and others). Nearly all is of liquid drops, whose works were divided by 0.78, the median ratio of the liquids' measured tensions to the calculated surface energies. On 46 pairs, changes were 0.73 J/m² off, against 0.84 for predicting none, but changes of substrate alone were no better than predicting none, and Fe, Co and Ni on silica came out about 1 J/m² too low. So the least change is supported only for a change of metal. A single contact angle, fitted to all pairs, does better, at 0.60. Pairs that reacted in the laboratory were left out, though some are allowed here, such as Ti on MgO. The angle was not scored, and the height and the barrier are unchecked. Three pairs that were found later, on Y₂O₃ and BaTiO₃, were missed by 0.4 to 0.6 J/m², and leave those figures nearly as they are. Only 16 of the listed crystals were compared, so the rest are unchecked, as are films of Sb, Bi and compounds.", "properties": {"work of adhesion": {"bar": "missed, with an error in a change of 0.73 J/m² where at most 0.45 was allowed, and 73% of signs right where 80% were needed", "least_change_taken_as_resolved": "0.8 J/m²"}}, "failed": {"a work of adhesion's change between two substrates": "an error in a change of 0.68 J/m², against a bar of 0.45 and 0.60 for predicting no change"}}, "warnings": ["A barrier below about 1 eV may be no barrier at all, since r²SCAN's Fermi level stops near its own conduction edge, which lies up to 0.8 eV below HSE06's.", "This method makes chromium far too magnetic, with 2.4 to 2.8 μB inside test films and a lattice constant of 2.945 Å in our DFT code, and 2.7 μB and 2.950 Å for the crystal in VASP, against a measured 0.62 μB and 2.884 Å (as quoted by Harris-Lee et al. 2021, arXiv:2103.02532). Held nonmagnetic, in cells of other strains, its surface energy was a quarter higher, and its work to part about 0.1 J/m² higher on three oxides and 1.0 higher on one nitride. So its values needn't be real chromium's.", "The pair was screened for reactions by a potential with no spin, which can miss this metal's."], "work_of_adhesion_J_per_m2": 1.7, "work_to_part_J_per_m2": 1.7, "work_to_part_before_sides_relax_J_per_m2": 3.12, "work_to_part_by_PET_MAD_J_per_m2": 1.68, "contact_angle_degrees": 117, "metal_surface_energy_J_per_m2": 3.13, "ceramic_surface_energy_mean_of_both_faces_J_per_m2": 0.98, "first_layer_above_highest_ceramic_atom_angstrom": 1.39, "first_layer_to_nearest_ceramic_atom": {"Cr–O": {"least_angstrom": 1.96, "mean_angstrom": 2.19}, "Cr–La": {"least_angstrom": 2.82, "mean_angstrom": 3.11}}, "in_the_top_angstrom_of_a_cell_of_the_bare_face": "1 O and 1 La", "area_angstrom2": 106.9, "film_principal_strains": [0.0269, -0.0567], "angle_as_laid_between_film_shortest_in_plane_bond_and_face_shortest_repeat_degrees": 0.0, "k_mesh": [4, 2, 1], "electron_barrier_with_HSE06_edges_eV": 0.83, "ceramic_HSE06_gap_on_its_mesh_eV": 5.29, "barrier_range_over_the_middle_atoms_eV": 0.43, "barrier_definition": "The bulk's HSE06 conduction edge, lined up on the electrostatic potential at the slab's middle atoms, less the slab's r²SCAN+rVV10 Fermi level. The range is the span of those atoms' line-ups. That span is between single sites of a thin, relaxed slab, and isn't the mean's error. In 173 test designs the innermost atoms alone moved the mean by at most about 0.25 eV.", "bulk_HSE06_and_r2SCAN_edges_seconds_on_16_CPUs": 53, "structure_relaxed_by_PET_MAD": {"cell_angstrom": [[0.0, 6.805, 0.0], [-15.715, 0.0, 0.0], [0.0, 0.0, 29.369]], "elements": ["O", "O", "O", "O", "O", "O", "O", "O", "La", "La", "La", "La", "La", "La", "La", "La", "O", "O", "O", "O", "O", "O", "O", "O", "La", "La", "La", "La", "La", "La", "La", "La", "O", "O", "O", "O", "O", "O", "O", "O", "O", "O", "O", "O", "O", "O", "O", "O", "La", "La", "La", "La", "La", "La", "La", "La", "O", "O", "O", "O", "O", "O", "O", "O", "La", "La", "La", "La", "La", "La", "La", "La", "O", "O", "O", "O", "O", "O", "O", "O", "Cr", "Cr", "Cr", "Cr", "Cr", "Cr", "Cr", "Cr", "Cr", "Cr", "Cr", "Cr", "Cr", "Cr", "Cr", "Cr", "Cr", "Cr", "Cr", "Cr", "Cr", "Cr", "Cr", "Cr", "Cr", "Cr", "Cr", "Cr", "Cr", "Cr", "Cr", "Cr", "Cr", "Cr", "Cr", "Cr", "Cr", "Cr", "Cr", "Cr", "Cr", "Cr", "Cr", "Cr", "Cr", "Cr", "Cr", "Cr", "Cr", "Cr", "Cr", "Cr", "Cr", "Cr", "Cr", "Cr", "Cr", "Cr", "Cr", "Cr", "Cr", "Cr", "Cr", "Cr", "Cr", "Cr", "Cr", "Cr", "Cr", "Cr", "Cr", "Cr"], "positions_angstrom": [[-11.78, 2.272, 5.5], [-13.745, 5.675, 5.5], [-7.852, 2.272, 5.5], [-9.816, 5.675, 5.5], [-3.923, 2.272, 5.5], [-5.888, 5.675, 5.5], [-15.709, 2.272, 5.5], [-1.959, 5.675, 5.5], [-9.804, 1.147, 6.103], [-11.768, 4.549, 6.103], [-5.876, 1.147, 6.103], [-7.84, 4.549, 6.103], [-1.947, 1.147, 6.103], [-3.911, 4.549, 6.103], [-13.733, 1.147, 6.103], [-15.697, 4.549, 6.103], [-11.805, 6.79, 7.606], [-13.769, 3.388, 7.606], [-7.876, 6.79, 7.606], [-9.841, 3.388, 7.606], [-3.948, 6.79, 7.606], [-5.912, 3.388, 7.606], [-0.019, 6.79, 7.606], [-1.983, 3.388, 7.606], [-11.782, 2.271, 9.084], [-13.746, 5.673, 9.084], [-7.853, 2.271, 9.084], [-9.818, 5.673, 9.084], [-3.925, 2.271, 9.084], [-5.889, 5.673, 9.084], [-15.711, 2.271, 9.084], [-1.96, 5.673, 9.084], [-9.822, 1.134, 9.743], [-11.786, 4.536, 9.743], [-5.893, 1.134, 9.743], [-7.857, 4.536, 9.743], [-1.964, 1.134, 9.743], [-3.929, 4.536, 9.743], [-13.75, 1.134, 9.743], [-0.0, 4.536, 9.743], [-11.796, 2.289, 11.582], [-13.725, 5.655, 11.61], [-7.851, 2.269, 11.524], [-9.835, 5.677, 11.583], [-3.938, 2.289, 11.582], [-5.868, 5.655, 11.61], [0.006, 2.269, 11.524], [-1.978, 5.677, 11.583], [-9.813, 1.157, 12.168], [-11.762, 4.533, 12.166], [-5.914, 1.137, 12.169], [-7.866, 4.52, 12.153], [-1.956, 1.157, 12.168], [-3.905, 4.533, 12.166], [-13.771, 1.137, 12.169], [-15.723, 4.52, 12.153], [-11.8, 0.044, 13.845], [-13.91, 3.319, 13.913], [-7.903, 0.106, 13.782], [-9.619, 3.418, 13.772], [-3.942, 0.044, 13.845], [-6.053, 3.319, 13.913], [-0.046, 0.106, 13.782], [-1.762, 3.418, 13.772], [-11.932, 2.166, 15.365], [-13.648, 5.618, 15.135], [-7.965, 2.305, 15.196], [-9.794, 5.687, 15.137], [-4.075, 2.166, 15.365], [-5.791, 5.618, 15.135], [-0.107, 2.305, 15.196], [-1.936, 5.687, 15.137], [-9.902, 1.057, 16.237], [-11.673, 4.449, 15.659], [-6.573, 0.737, 16.513], [-7.729, 4.96, 16.464], [-2.045, 1.057, 16.237], [-3.816, 4.449, 15.659], [-14.43, 0.737, 16.513], [0.128, 4.96, 16.464], [-8.86, 4.297, 17.922], [-10.747, 6.807, 17.849], [-14.193, 4.335, 17.85], [-12.297, 9.092, 18.169], [-15.666, 6.599, 17.862], [-19.419, 4.484, 17.642], [-17.558, 8.98, 17.901], [-20.967, 6.869, 17.903], [-6.902, 8.906, 17.956], [-6.336, 4.335, 17.85], [-7.809, 6.599, 17.862], [-11.561, 4.484, 17.642], [-9.701, 8.98, 17.901], [-13.11, 6.869, 17.903], [-16.717, 4.297, 17.922], [-14.759, 8.906, 17.956], [-18.604, 6.807, 17.849], [-20.155, 9.092, 18.169], [-7.11, 5.594, 19.767], [-8.83, 7.821, 19.763], [-12.343, 5.568, 19.812], [-10.563, 10.118, 19.854], [-14.093, 7.837, 19.869], [-17.608, 5.542, 19.738], [-15.836, 10.102, 19.824], [-19.276, 7.817, 19.857], [-21.068, 10.144, 19.899], [-7.979, 10.102, 19.824], [-9.751, 5.542, 19.738], [-13.21, 10.144, 19.899], [-11.418, 7.817, 19.857], [-14.968, 5.594, 19.767], [-18.42, 10.118, 19.854], [-16.688, 7.821, 19.763], [-20.2, 5.568, 19.812], [-6.236, 7.837, 19.869], [-8.842, 4.43, 21.787], [-10.588, 6.698, 21.787], [-14.08, 4.43, 21.787], [-12.334, 8.967, 21.787], [-15.826, 6.698, 21.787], [-19.318, 4.43, 21.787], [-17.572, 8.967, 21.787], [-21.064, 6.698, 21.787], [-7.096, 8.967, 21.787], [-6.222, 4.43, 21.787], [-7.969, 6.698, 21.787], [-11.461, 4.43, 21.787], [-9.715, 8.967, 21.787], [-13.207, 6.698, 21.787], [-16.699, 4.43, 21.787], [-14.953, 8.967, 21.787], [-18.445, 6.698, 21.787], [-20.191, 8.967, 21.787], [-7.096, 5.564, 23.869], [-8.842, 7.832, 23.869], [-12.334, 5.564, 23.869], [-10.588, 10.101, 23.869], [-14.08, 7.832, 23.869], [-17.572, 5.564, 23.869], [-15.826, 10.101, 23.869], [-19.318, 7.832, 23.869], [-21.064, 10.101, 23.869], [-7.969, 10.101, 23.869], [-9.715, 5.564, 23.869], [-13.207, 10.101, 23.869], [-11.461, 7.832, 23.869], [-14.953, 5.564, 23.869], [-18.445, 10.101, 23.869], [-16.699, 7.832, 23.869], [-20.191, 5.564, 23.869], [-6.222, 7.832, 23.869]]}, "structure_relaxed_by_DFT": {"cell_angstrom": [[0.0, 6.805, 0.0], [-15.715, 0.0, 0.0], [0.0, 0.0, 29.369]], "elements": ["O", "O", "O", "O", "O", "O", "O", "O", "La", "La", "La", "La", "La", "La", "La", "La", "O", "O", "O", "O", "O", "O", "O", "O", "La", "La", "La", "La", "La", "La", "La", "La", "O", "O", "O", "O", "O", "O", "O", "O", "O", "O", "O", "O", "O", "O", "O", "O", "La", "La", "La", "La", "La", "La", "La", "La", "O", "O", "O", "O", "O", "O", "O", "O", "La", "La", "La", "La", "La", "La", "La", "La", "O", "O", "O", "O", "O", "O", "O", "O", "Cr", "Cr", "Cr", "Cr", "Cr", "Cr", "Cr", "Cr", "Cr", "Cr", "Cr", "Cr", "Cr", "Cr", "Cr", "Cr", "Cr", "Cr", "Cr", "Cr", "Cr", "Cr", "Cr", "Cr", "Cr", "Cr", "Cr", "Cr", "Cr", "Cr", "Cr", "Cr", "Cr", "Cr", "Cr", "Cr", "Cr", "Cr", "Cr", "Cr", "Cr", "Cr", "Cr", "Cr", "Cr", "Cr", "Cr", "Cr", "Cr", "Cr", "Cr", "Cr", "Cr", "Cr", "Cr", "Cr", "Cr", "Cr", "Cr", "Cr", "Cr", "Cr", "Cr", "Cr", "Cr", "Cr", "Cr", "Cr", "Cr", "Cr", "Cr", "Cr"], "positions_angstrom": [[-11.78, 2.272, 5.5], [-13.745, 5.675, 5.5], [-7.852, 2.272, 5.5], [-9.816, 5.675, 5.5], [-3.923, 2.272, 5.5], [-5.888, 5.675, 5.5], [-15.709, 2.272, 5.5], [-1.959, 5.675, 5.5], [-9.804, 1.147, 6.103], [-11.768, 4.549, 6.103], [-5.876, 1.147, 6.103], [-7.84, 4.549, 6.103], [-1.947, 1.147, 6.103], [-3.911, 4.549, 6.103], [-13.733, 1.147, 6.103], [-15.697, 4.549, 6.103], [-11.805, 6.79, 7.606], [-13.769, 3.388, 7.606], [-7.876, 6.79, 7.606], [-9.841, 3.388, 7.606], [-3.948, 6.79, 7.606], [-5.912, 3.388, 7.606], [-0.019, 6.79, 7.606], [-1.983, 3.388, 7.606], [-11.782, 2.271, 9.084], [-13.746, 5.673, 9.084], [-7.853, 2.271, 9.084], [-9.818, 5.673, 9.084], [-3.925, 2.271, 9.084], [-5.889, 5.673, 9.084], [-15.711, 2.271, 9.084], [-1.96, 5.673, 9.084], [-9.822, 1.134, 9.743], [-11.786, 4.536, 9.743], [-5.893, 1.134, 9.743], [-7.857, 4.536, 9.743], [-1.964, 1.134, 9.743], [-3.929, 4.536, 9.743], [-13.75, 1.134, 9.743], [0.0, 4.536, 9.743], [-11.796, 2.296, 11.549], [-13.719, 5.651, 11.575], [-7.861, 2.26, 11.471], [-9.849, 5.668, 11.563], [-3.939, 2.296, 11.549], [-5.862, 5.651, 11.575], [-0.004, 2.26, 11.471], [-1.992, 5.668, 11.563], [-9.819, 1.157, 12.183], [-11.768, 4.523, 12.207], [-5.92, 1.142, 12.183], [-7.859, 4.511, 12.155], [-1.961, 1.157, 12.183], [-3.911, 4.523, 12.207], [-13.777, 1.142, 12.183], [-15.717, 4.511, 12.155], [-11.837, 0.064, 13.744], [-13.959, 3.313, 13.781], [-7.88, 0.078, 13.685], [-9.605, 3.375, 13.667], [-3.979, 0.064, 13.744], [-6.102, 3.313, 13.781], [-0.023, 0.078, 13.685], [-1.748, 3.375, 13.667], [-11.933, 2.13, 15.335], [-13.679, 5.602, 15.08], [-7.97, 2.306, 15.163], [-9.801, 5.65, 15.084], [-4.075, 2.13, 15.335], [-5.821, 5.602, 15.08], [-0.112, 2.306, 15.163], [-1.944, 5.65, 15.084], [-9.896, 1.051, 16.11], [-11.722, 4.41, 15.454], [-6.566, 0.75, 16.457], [-7.744, 4.941, 16.363], [-2.039, 1.051, 16.11], [-3.865, 4.41, 15.454], [-14.423, 0.75, 16.457], [0.113, 4.941, 16.363], [-8.872, 4.351, 17.855], [-10.636, 6.786, 17.802], [-14.131, 4.448, 17.842], [-12.26, 9.089, 18.131], [-15.755, 6.658, 17.781], [-19.308, 4.503, 17.556], [-17.512, 8.976, 17.831], [-20.977, 6.855, 17.867], [-6.934, 8.937, 17.945], [-6.273, 4.448, 17.842], [-7.897, 6.658, 17.781], [-11.45, 4.503, 17.556], [-9.654, 8.976, 17.831], [-13.12, 6.855, 17.867], [-16.729, 4.351, 17.855], [-14.792, 8.937, 17.945], [-18.493, 6.786, 17.802], [-20.117, 9.089, 18.131], [-7.076, 5.587, 19.942], [-8.807, 7.849, 19.932], [-12.294, 5.584, 19.908], [-10.528, 10.153, 19.982], [-14.057, 7.849, 20.015], [-17.552, 5.593, 19.891], [-15.813, 10.118, 19.962], [-19.266, 7.856, 19.996], [-21.049, 10.16, 20.006], [-7.956, 10.118, 19.962], [-9.695, 5.593, 19.891], [-13.192, 10.16, 20.006], [-11.409, 7.856, 19.996], [-14.933, 5.587, 19.942], [-18.386, 10.153, 19.982], [-16.665, 7.849, 19.932], [-20.151, 5.584, 19.908], [-6.199, 7.849, 20.015], [-8.811, 4.459, 22.06], [-10.557, 6.727, 22.06], [-14.049, 4.459, 22.06], [-12.303, 8.995, 22.06], [-15.795, 6.727, 22.06], [-19.287, 4.459, 22.06], [-17.541, 8.995, 22.06], [-21.033, 6.727, 22.06], [-7.065, 8.995, 22.06], [-6.192, 4.459, 22.06], [-7.938, 6.727, 22.06], [-11.43, 4.459, 22.06], [-9.684, 8.995, 22.06], [-13.176, 6.727, 22.06], [-16.668, 4.459, 22.06], [-14.922, 8.995, 22.06], [-18.414, 6.727, 22.06], [-20.16, 8.995, 22.06], [-7.065, 5.593, 24.142], [-8.811, 7.861, 24.142], [-12.303, 5.593, 24.142], [-10.557, 10.13, 24.142], [-14.049, 7.861, 24.142], [-17.541, 5.593, 24.142], [-15.795, 10.13, 24.142], [-19.287, 7.861, 24.142], [-21.033, 10.13, 24.142], [-7.938, 10.13, 24.142], [-9.684, 5.593, 24.142], [-13.176, 10.13, 24.142], [-11.43, 7.861, 24.142], [-14.922, 5.593, 24.142], [-18.414, 10.13, 24.142], [-16.668, 7.861, 24.142], [-20.16, 5.593, 24.142], [-6.192, 7.861, 24.142]]}, "notes_on_the_results": {"warnings": ["The ceramic's highest atom, from which the height is taken, is one O that stands 0.68 Å higher than the top of the bare face. It needn't have risen alone."]}, "run_times": ["search of a film's placings with PET-MAD (152 atoms): 108 s on 16 vCPUs (AMD EPYC).", "r²SCAN+rVV10 relaxation of a slab in our DFT code (152 atoms): 771 s on 60 vCPUs (AMD EPYC).", "r²SCAN+rVV10 relaxation of a slab in our DFT code, 5 runs (72 to 80 atoms): 31 to 1,472 s each on 16 vCPUs (AMD EPYC, Intel Xeon).", "r²SCAN+rVV10 levels of a slab in our DFT code (152 atoms): 224 s on 60 vCPUs (AMD EPYC)."]}